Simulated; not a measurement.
{"formula": "LaPS4", "space_group": "I4_1/acd", "property": "relaxed structure and formation energy", "method": {"name": "r²SCAN+rVV10", "program": "dft", "known_error": "On compounds with a large volume per atom in our tests, it missed measured formation enthalpies by 0.06 eV per atom and volumes by 1.7% on average. Its competing phases and elements may have used one too. Put on one zero, their energies agreed within 0.13 meV per atom in nine of ten, but about one magnetic run in fifty ended in another state."}, "notes": ["A learned potential took the relaxation's first steps, and DFT finished it. No distortion of lower symmetry was looked for, except any that an order of spins or orbitals brings, so the crystal may be unstable against one.", "The hull is built from a list of measured and predicted phases of these elements, in the same method. Most of those were relaxed by a learned potential and then loosely by DFT, which in a few left the potential's cell as it was.", "A label such as La1 counts that element's sites, in the structure's order.", "The formation energy is relative to double hcp La, black P (measured enthalpies usually start from red P or else from white P, which lies higher) and orthorhombic S₈.", "The gap in r²SCAN+rVV10 is typically 20 to 30% too narrow, by our tests."], "caution": "Some of these results are doubtful; see the notes after them.", "values": {"formation_energy_eV_per_atom": -1.332, "energy_above_hull_meV_per_atom": 0, "cohesive_energy_eV_per_atom": 4.68, "band_gap_eV": 2.85, "gap_is_direct": false, "least_direct_gap_eV": 2.87, "density_g_per_cm3": 3.35, "volume_Å3_per_atom": 24.61, "magnetic_order": "none", "dimensions_of_bonding": 3, "is_polar": false, "nearest_neighbours_Å": {"P–S": 2.04, "La–S": 2.94}, "neighbours": {"La1": "8 S (4 at 2.94 and 4 at 3.09 Å) [distorted LaS₈ triangular dodecahedron]", "La2": "8 S (4 at 2.98 and 4 at 3.03 Å)", "P": "4 S at 2.04 Å", "S1": "1 P at 2.04 Å and 2 La at 2.94 and 2.98 Å", "S2": "1 P at 2.04 Å and 2 La at 3.03 and 3.09 Å"}, "lowest_mixture_of_other_formulas": [{"formula": "LaS2", "space_group": "Pnma", "share_of_atoms": 0.5, "formation_energy_eV_per_atom": -2.184, "structure_is_from": "the Materials Project"}, {"formula": "P4S9", "space_group": "P2_1/c", "share_of_atoms": 0.271, "formation_energy_eV_per_atom": -0.213, "structure_is_from": "the Materials Project"}, {"formula": "P4S7", "space_group": "P2_1/c", "share_of_atoms": 0.229, "formation_energy_eV_per_atom": -0.223, "structure_is_from": "the Materials Project"}], "energy_above_that_mixture_meV_per_atom": -131}, "structure": {"origin_choice": 2, "cell": {"a": 11.003, "c": 19.516}, "sites": [["La", "8a", 0, 0.25, 0.375], ["La", "8b", 0, 0.25, 0.125], ["P", "16e", 0.0363, 0, 0.25], ["S", "32g", 0.0703, 0.0017, 0.8356], ["S", "32g", 0.095, 0.112, 0.0018]], "relaxed_in": "r²SCAN+rVV10", "before_relaxation": {"source": "a calculated one from the Materials Project", "space_group": "I4_1/acd", "origin_choice": 2, "cell": {"a": 11.104, "c": 19.577}, "sites": [["La", "8a", 0, 0.25, 0.375], ["La", "8b", 0, 0.25, 0.125], ["P", "16e", 0.0364, 0, 0.25], ["S", "32g", 0.0677, 0.0016, 0.8356], ["S", "32g", 0.0961, 0.1139, 0.0016]]}}, "notes_on_the_results": {"notes": ["Through its 8 S, each La shares edges with 2 La and 4 P, and corners with 4 La. Through its 4 S, P shares edges with 4 La.", "Learned potentials relaxed some other structures of this formula and put them higher, and DFT didn't calculate them, so one may still be lower. The nearest is in space group P2_1/c, and is estimated to lie about 45 meV per atom higher.", "The relaxed crystal is itself among the listed phases, one from the Materials Project, and the Materials Project or the COD lists a sample in its space group.", "No moments survive from a start with parallel spins.", "The band gap is indirect, from a point near k = (0, 0, 0.22) to a point near k = (0.33, 0, 1). The least direct gap lies at a point near k = (0.22, 0, 1). Here k is in the reciprocal axes of the conventional cell."]}, "run_times": {"relaxation_and_ground_state": ["The learned potential PET-MAD, first guess at the structure, which DFT may not use (48 atoms): 14 s on 4 vCPUs (AMD EPYC).", "r²SCAN+rVV10 single point, 2 runs (48 atoms): 15 s (2×2×2 k-mesh, spin-polarised) and 15 s (32 k-points) on 16 vCPUs (AMD EPYC).", "r²SCAN+rVV10 relaxation (48 atoms, 2×2×2 k-mesh, 5 steps): 16 s on 16 vCPUs (AMD EPYC).", "r²SCAN+rVV10 single point with band energies, 3 runs (48 atoms, 2×2×2 k-mesh): from 18 s (bands at 11 k-points) to 34 s (bands at 32 k-points) on 16 vCPUs (AMD EPYC), summing to 71 s.", "Together these used 32 vCPU-minutes."]}}